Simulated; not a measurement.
{"material": "Al0.67Sc0.33N with Ca on 4.17% of the cation sites and Hf on 4.17% of the cation sites, stress-free", "wanted": "its permittivity, stiffness and piezoelectric constants", "series": ["Wurtzites with 2 Ca on cation sites and 2 Hf on cation sites, in a cell of 48 formula units, stress-free: the host changes", "Al0.67Sc0.33N with 2 X on cation sites and 2 Hf on cation sites, in a cell of 48 formula units, stress-free: the element X changes", "Al0.67Sc0.33N with 2 Ca on cation sites and 2 X on cation sites, in a cell of 48 formula units, stress-free: the element X changes", "Al0.67Sc0.33N with n Ca on cation sites and n Hf on cation sites, in a cell of 48 formula units, stress-free: the number n changes"], "method": "Plane-wave PAW DFT in our DFT code, at 0 K, in a neutral periodic cell of 48 formula units, Al28Sc16Hf2Ca2N48, with a smooth cutoff centred at 570 eV (510 in HSE06). Structures were searched with the learned potential PET-MAD, and relaxed on the forces of r²SCAN+rVV10. The cations are in one fixed quasi-random arrangement. The cell's a and c are relaxed, and it keeps its hexagonal shape. Values in r²SCAN, PBEsol, LDA and HSE06 are each relaxed again in that functional, on its own lattice. Gaps are between the last filled and the first empty level on four k-points that include Γ, after a search for lower electronic states. Optical permittivities and Born charges are by perturbation theory, on k-points that our DFT code refines. The ions' harmonic response, the stiffness and the Berry phases are by finite differences on the k-point (¼, ¼, ¼), and in HSE06 on those four points.", "definitions": "Permittivities are relative and at fixed strain, stiffnesses are at fixed field, and piezoelectric constants are the proper ones. All are those of one domain, with no part from moving walls, hopping defects or a change of phase. Axis 3 is c, from a cation to the anion that it bonds along c, and the tensors are averaged about it. d33f = e33/C33 and e31f = e31 − e33·C13/C33 are a clamped film's, kt² = e33²/(e33² + ε₀·ε33·C33), and the sound speed is the longitudinal one at open circuit. The effective polar frequency is that at which one vibration with all the Born charges' strength would give the ions' part of the permittivity. The shifts are means along axis 3, for a field or a strain along it, and linearity is tested only there. Coordinations are Hoppe's effective ones.", "known_errors": ["Mean errors of r²SCAN+rVV10 against measurements at room temperature, with marks that were set beforehand: undoped wurtzites' stiffness, 5% on 15 values (mark 10%); undoped wurtzites' piezoelectric constants, 17% on 6 values (mark 20%); undoped wurtzites' static permittivity, 8% on 5 values (mark 15%); AlScN's stiffness, 5% on 14 values (mark 10%) and 8% on 6 changes with doping (mark 50%); AlScN's piezoelectric constants e, 10% on 11 values (mark 20%) and 22% on 2 changes with doping (mark 50%); AlScN's piezoelectric constants d, 13% on 7 values (mark 30%); d33 in wurtzite alloys other than AlScN, 57% on 4 values (mark 30%), which misses; their gain in d33, 37% on 6 changes with doping (mark 50%); AlN alloys' coupling, 36% on 7 values (mark 30%) and 65% on 2 changes with doping (mark 50%), which misses; AlN alloys' sound speed, 6% on 5 values (mark 7%) and 20% on 3 changes with doping (mark 50%); AlN alloys' static permittivity, 19% on 8 values (mark 20%); wurtzites' optical permittivity, 12% on 11 values (mark 10%) and 37% on 5 changes with doping (mark 50%), which misses.", "For AlN and its alloys alone, the sizes were off by these amounts: static permittivity −35 to +15% (9 values); constants e −13 to +24% (14 values); constants d −22 to +28% (9 values); coupling −4 to +94% (7 values); stiffness −16 to +14% (19 values); optical permittivity −6 to −3% (3 values).", "Most alloys' measured values are films' or resonators', and laboratories differ by up to about half, so that error may not all be the method's. Strained films, GaN's piezoelectric constants and hosts other than AlN, GaN and ZnO weren't checked against measurements.", "Against denser k-meshes, in three alloys, the semilocal permittivities, stiffnesses and e33 moved by 0.2% at most, and the shears' e by under 2%.", "In 8 polar cells VASP, along our DFT code's patterns of shifts, differed on average by 12.6% in the ions' part of ε33, 1.2% in e33 and 0.3% in C33.", "In 12 nitride alloys, the standard deviation between two or three quasi-random arrangements was 0 to 8% in e33, 1 to 12% in d33f and 0 to 5% in ε33."], "phases": {"wurtzite": {"static_permittivity_33": {"r²SCAN+rVV10": 13.54, "r²SCAN": 13.5, "PBEsol": 14.68, "LDA": 14.59, "HSE06": 13.36}, "static_permittivity_11": {"r²SCAN+rVV10": 9.79, "r²SCAN": 9.84, "PBEsol": 10.37, "LDA": 10.18, "HSE06": 9.58}, "optical_permittivity_33": {"r²SCAN+rVV10": 5.38, "r²SCAN": 5.36, "PBEsol": 5.92, "LDA": 5.88, "HSE06": 5.1}, "optical_permittivity_11": {"r²SCAN+rVV10": 5.13, "r²SCAN": 5.11, "PBEsol": 5.59, "LDA": 5.56, "HSE06": 4.86}, "e33_C_per_m2": {"r²SCAN+rVV10": 2.58, "r²SCAN": 2.47, "PBEsol": 2.8, "LDA": 3.0, "HSE06": 2.58}, "e31_C_per_m2": {"r²SCAN+rVV10": -0.72, "r²SCAN": -0.68, "PBEsol": -0.75, "LDA": -0.81, "HSE06": -0.7}, "e15_C_per_m2": {"r²SCAN+rVV10": -0.26, "r²SCAN": -0.25, "PBEsol": -0.26, "LDA": -0.26, "HSE06": -0.25}, "d33_pm_per_V": {"r²SCAN+rVV10": 28.2, "r²SCAN": 25.1, "PBEsol": 40.1, "LDA": 48.0, "HSE06": 27.7}, "d31_pm_per_V": {"r²SCAN+rVV10": -10.4, "r²SCAN": -9.2, "PBEsol": -14.5, "LDA": -17.2, "HSE06": -10.1}, "d15_pm_per_V": {"r²SCAN+rVV10": -2.7, "r²SCAN": -2.6, "PBEsol": -2.8, "LDA": -2.7, "HSE06": -2.5}, "d33f_pm_per_V": {"r²SCAN+rVV10": 13.6, "r²SCAN": 12.71, "PBEsol": 16.91, "LDA": 18.2, "HSE06": 13.57}, "e31f_C_per_m2": {"r²SCAN+rVV10": -2.54, "r²SCAN": -2.34, "PBEsol": -2.99, "LDA": -3.4, "HSE06": -2.5}, "thickness_coupling_kt2_percent": {"r²SCAN+rVV10": 22.7, "r²SCAN": 20.8, "PBEsol": 26.7, "LDA": 29.7, "HSE06": 22.8}, "C33_GPa": {"r²SCAN+rVV10": 190, "r²SCAN": 194, "PBEsol": 165, "LDA": 165, "HSE06": 190}, "C11_GPa": {"r²SCAN+rVV10": 285, "r²SCAN": 284, "PBEsol": 271, "LDA": 285, "HSE06": 288}, "C12_GPa": {"r²SCAN+rVV10": 149, "r²SCAN": 145, "PBEsol": 147, "LDA": 158, "HSE06": 146}, "C13_GPa": {"r²SCAN+rVV10": 134, "r²SCAN": 130, "PBEsol": 132, "LDA": 142, "HSE06": 133}, "C44_GPa": {"r²SCAN+rVV10": 97, "r²SCAN": 96, "PBEsol": 92, "LDA": 98, "HSE06": 98}, "sound_speed_along_c_km_per_s": {"r²SCAN+rVV10": 8.1, "r²SCAN": 8.11, "PBEsol": 7.75, "LDA": 7.8, "HSE06": 8.11}, "gap_eV": {"r²SCAN+rVV10": 3.31, "r²SCAN": 3.32, "PBEsol": 2.91, "LDA": 2.9, "HSE06": 4.19}, "lattice_constants_A": {"r²SCAN+rVV10": [3.314, 5.016], "r²SCAN": [3.316, 5.037], "PBEsol": [3.321, 4.985], "LDA": [3.299, 4.921], "HSE06": [3.316, 5.019]}, "what_explains_them_in_r²SCAN+rVV10": {"c_over_a": 1.513, "mean_u": 0.3985, "least_and_most_buckling_of_a_column_A": [0.34, 0.64], "volume_per_cation_site_A3": 23.86, "density_g_per_cm3": 3.747, "by_element": {"Al": {"coordination": 4.0, "bond_A": 1.913, "bader_charge_e": 2.49, "born_charge_11_33_e": [2.67, 2.77], "shift_against_N_pm_per_MV_per_cm": 0.29, "shift_against_N_pm_per_percent_of_strain": 1.14}, "Sc": {"coordination": 4.0, "bond_A": 2.08, "bader_charge_e": 1.88, "born_charge_11_33_e": [3.0, 3.26], "shift_against_N_pm_per_MV_per_cm": 0.45, "shift_against_N_pm_per_percent_of_strain": 2.14}, "Hf": {"coordination": 4.1, "bond_A": 2.061, "bader_charge_e": 2.32, "born_charge_11_33_e": [3.6, 4.39], "shift_against_N_pm_per_MV_per_cm": 0.4, "shift_against_N_pm_per_percent_of_strain": 1.53}, "Ca": {"coordination": 4.0, "bond_A": 2.255, "bader_charge_e": 1.42, "born_charge_11_33_e": [2.13, 2.09], "shift_against_N_pm_per_MV_per_cm": 0.33, "shift_against_N_pm_per_percent_of_strain": 2.03}, "N": {"coordination": 3.7, "bond_A": 1.965, "bader_charge_e": -2.23, "born_charge_11_33_e": [-2.79, -2.97]}}, "largest_shear_stress_that_the_held_shape_leaves_GPa": 0.7, "effective_polar_frequency_11_33_per_cm": [593, 476], "ions'_part_of_the_permittivity_33": {"linear": 8.16, "between fields of ±1 MV/cm": 8.15}, "with_the_ions_clamped": {"e33_C_per_m2": -0.5, "C33_GPa": 348}, "ions'_part_of_e33_C_per_m2": {"linear": 3.08, "between strains of ±0.5%": 3.09}}}}, "changes": {"from": "AlN with Sc on 33.3% of the cation sites, stress-free", "the wurtzite phase's static permittivity along c": {"r²SCAN+rVV10": 0.61, "r²SCAN": 0.61, "PBEsol": 0.77, "LDA": 0.83, "HSE06": 0.58, "methods_agree_on_the_sign": "yes"}, "the wurtzite phase's e33, in C/m²": {"r²SCAN+rVV10": 0.06, "r²SCAN": 0.06, "PBEsol": 0.11, "LDA": 0.15, "HSE06": 0.05, "methods_agree_on_the_sign": "yes"}, "the wurtzite phase's d33 with its plane clamped, in pm/V": {"r²SCAN+rVV10": 1.54, "r²SCAN": 1.39, "PBEsol": 2.39, "LDA": 2.91, "HSE06": 1.4, "methods_agree_on_the_sign": "yes"}, "the wurtzite phase's thickness coupling kt², in %": {"r²SCAN+rVV10": 1.7, "r²SCAN": 1.5, "PBEsol": 2.7, "LDA": 3.3, "HSE06": 1.4, "methods_agree_on_the_sign": "yes"}, "the wurtzite phase's C33, in GPa": {"r²SCAN+rVV10": -19, "r²SCAN": -19, "PBEsol": -20, "LDA": -22, "HSE06": -18, "methods_agree_on_the_sign": "yes"}}, "r²SCAN+rVV10_structure_of_the_wurtzite_phase": {"cell_A": [[9.943, 0.0, 0.0], [0.0, 11.481, 0.0], [0.0, 0.0, 10.032]], "fractional_positions": {"Al": "0.9989 0.0072 0.0033; 0.1650 0.2389 0.0053; 0.9967 0.1578 0.2507; 0.9935 0.0032 0.5016; 0.1542 0.2471 0.5002; 0.9952 0.1562 0.7555; 0.1593 0.9265 0.2550; 0.9955 0.5010 0.5080; 0.9949 0.6755 0.7502; 0.1606 0.9227 0.7515; 0.3349 0.1697 0.2638; 0.5080 0.4087 0.2655; 0.5104 0.2465 0.5010; 0.3391 0.4940 0.0144; 0.5003 0.7578 0.0003; 0.5089 0.9232 0.2585; 0.5118 0.7557 0.5046; 0.5008 0.9154 0.7463; 0.8369 0.2379 0.0014; 0.6668 0.1617 0.2567; 0.6721 0.9978 0.5045; 0.8331 0.2364 0.5038; 0.6719 0.1567 0.7501; 0.8301 0.9254 0.2567; 0.6710 0.5072 0.5028; 0.8318 0.7540 0.5124; 0.6691 0.6822 0.7512; 0.8375 0.9238 0.7473", "Sc": "0.1630 0.4027 0.2460; 0.9971 0.4916 0.9934; 0.1655 0.7572 0.9864; 0.1620 0.7556 0.5055; 0.3270 0.9992 0.0109; 0.4978 0.2491 0.9999; 0.3348 0.9979 0.4797; 0.3328 0.1580 0.7351; 0.5021 0.4139 0.7350; 0.3396 0.6778 0.2351; 0.3349 0.5006 0.4787; 0.3429 0.6711 0.7512; 0.6662 0.9984 0.9948; 0.8281 0.4024 0.2636; 0.8315 0.7651 0.9887; 0.6650 0.6751 0.2516", "Hf": "0.1689 0.4113 0.7503; 0.8321 0.4072 0.7310", "Ca": "0.9957 0.6722 0.2477; 0.6644 0.5039 0.9927", "N": "0.9960 0.0011 0.1950; 0.1658 0.2265 0.1956; 0.9952 0.1646 0.4415; 0.1474 0.4101 0.4595; 0.0001 0.0011 0.6903; 0.1462 0.2419 0.6896; 0.0022 0.1663 0.9456; 0.1804 0.4050 0.9588; 0.9924 0.4824 0.1941; 0.1781 0.7764 0.1914; 0.9868 0.6610 0.4773; 0.1468 0.9260 0.4417; 0.0021 0.5094 0.7058; 0.1587 0.7583 0.7186; 0.9956 0.6635 0.9405; 0.1522 0.9325 0.9382; 0.3374 0.0060 0.2304; 0.5016 0.2468 0.2151; 0.3312 0.1847 0.4571; 0.5182 0.4101 0.4613; 0.3315 0.9828 0.6912; 0.5176 0.2368 0.6903; 0.3219 0.1668 0.9426; 0.4762 0.4126 0.9355; 0.3466 0.4883 0.2124; 0.5031 0.7736 0.1873; 0.3479 0.6804 0.4522; 0.5207 0.9127 0.4459; 0.3284 0.5007 0.6853; 0.5139 0.7595 0.6907; 0.3454 0.6565 0.9668; 0.4893 0.9112 0.9341; 0.6656 0.0055 0.2050; 0.8315 0.2297 0.1928; 0.6702 0.1617 0.4474; 0.8332 0.4096 0.4828; 0.6674 0.9968 0.6975; 0.8346 0.2265 0.6904; 0.6763 0.1697 0.9375; 0.8417 0.3889 0.9305; 0.6598 0.4941 0.2222; 0.8180 0.7765 0.1915; 0.6722 0.6703 0.4617; 0.8343 0.9188 0.4510; 0.6724 0.5184 0.6999; 0.8345 0.7601 0.7044; 0.6550 0.6916 0.9361; 0.8471 0.9368 0.9324"}}, "run_times": ["one phase's search with PET-MAD, and its r²SCAN+rVV10 relaxations in our DFT code, 2 runs (96 atoms): 157 to 220 s each on 8 vCPUs (Intel Xeon).", "r²SCAN+rVV10 relaxations and responses to fields and strains, for 1 phase, in our DFT code (96 atoms): 1,570 s on 16 vCPUs (Intel Xeon).", "the phases relaxed again in r²SCAN, in our DFT code, with steps from PET-MAD (96 atoms): 48 s on 8 vCPUs (Intel Xeon).", "r²SCAN relaxations and responses to fields and strains, for 1 phase, in our DFT code (96 atoms): 527 s on 16 vCPUs (AMD EPYC).", "the phases relaxed again in PBEsol, in our DFT code, with steps from PET-MAD (96 atoms): 120 s on 8 vCPUs (Intel Xeon).", "PBEsol relaxations and responses to fields and strains, for 1 phase, in our DFT code (96 atoms): 547 s on 16 vCPUs (Intel Xeon).", "the phases relaxed again in LDA, in our DFT code, with steps from PET-MAD (96 atoms): 68 s on 8 vCPUs (Intel Xeon).", "LDA relaxations and responses to fields and strains, for 1 phase, in our DFT code (96 atoms): 404 s on 16 vCPUs (AMD EPYC).", "HSE06 relaxations and responses to fields and strains, for 1 phase, in our DFT code (96 atoms): 164 s on one H100."]}